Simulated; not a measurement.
{"formula": "CsCaI3", "space_group": "Pnma", "property": "relaxed structure and formation energy", "method": {"name": "r²SCAN+rVV10", "program": "our DFT code"}, "notes": ["A learned potential took the relaxation's first steps, and DFT finished it. No distortion of lower symmetry was looked for, except any that an order of spins or orbitals brings, so the crystal may be unstable against one.", "The values with spin–orbit coupling rest on a further run, with no atom moved. All the others leave it out. In our tests on six compounds, our DFT code and VASP differed by 0.01 eV per atom on average in the coupling's effect on the formation energy.", "The hull is built from a list of measured and predicted phases of these elements, in the same method. Most of those were relaxed by a learned potential and then loosely by DFT, which in a few left the potential's cell as it was.", "A label such as I1 counts that element's sites, in the structure's order.", "The formation energy is relative to bcc Cs, fcc Ca and solid I₂.", "The relaxed crystal is itself among the listed phases, one from the Materials Project.", "The gap of a halide in r²SCAN+rVV10 is typically 25 to 35% too narrow, by our tests.", "With spin–orbit coupling a gap in r²SCAN+rVV10 is usually too narrow, so it needn't be nearer the real one than the gap without."], "caution": "Some of these results are doubtful; see the notes after them.", "structure": {"cell": {"a": 8.679, "b": 12.232, "c": 8.396}, "sites": [["Cs", "4c", 0.0621, 0.25, 0.4795], ["Ca", "4a", 0, 0, 0], ["I", "4c", 0.5009, 0.25, 0.5619], ["I", "8d", 0.2012, 0.5307, 0.6986]], "relaxed_in": "r²SCAN+rVV10", "before_relaxation": {"source": "a calculated one from the Materials Cloud three-dimensional crystals database, as copied in the data set Massive Atomic Diversity", "space_group": "Pnma", "cell": {"a": 8.647, "b": 12.111, "c": 8.333}, "sites": [["Cs", "4c", 0.065, 0.25, 0.4793], ["Ca", "4a", 0, 0, 0], ["I", "4c", 0.4977, 0.25, 0.5655], ["I", "8d", 0.2021, 0.533, 0.6994]]}}, "values": {"formation_energy_eV_per_atom": -1.844, "energy_above_hull_meV_per_atom": 15, "cohesive_energy_eV_per_atom": 3.31, "band_gap_eV": 4.41, "gap_is_direct": false, "least_direct_gap_eV": 4.44, "density_g_per_cm3": 4.13, "volume_Å3_per_atom": 44.57, "magnetic_order": "none", "formation_energy_with_spin_orbit_eV_per_atom": -1.827, "band_gap_with_spin_orbit_eV": 4.14, "least_direct_gap_with_spin_orbit_eV": 4.14, "dimensions_of_bonding": 3, "is_polar": false, "nearest_neighbours_Å": {"Ca–I": 3.1, "Cs–I": 3.83}, "neighbours": {"Cs": "9 I at 3.83 to 4.58 Å [1 more I at 4.92 Å]", "Ca": "6 I (4 at 3.10 and 2 at 3.11 Å) [CaI₆ octahedron]", "I1": "2 Ca at 3.10 Å (161° apart) and 3 Cs (1 at 3.87, 1 at 3.89 and 1 at 4.58 Å)", "I2": "2 Ca at 3.10 and 3.11 Å (153° apart) and 3 Cs (1 at 3.83, 1 at 4.08 and 1 at 4.12 Å)"}, "lowest_mixture_of_other_formulas": [{"formula": "Cs4CaI6", "space_group": "R-3c", "share_of_atoms": 0.55, "formation_energy_eV_per_atom": -1.823, "structure_is_from": "Alexandria"}, {"formula": "CaI2", "space_group": "P-3m1", "share_of_atoms": 0.45, "formation_energy_eV_per_atom": -1.849, "structure_is_from": "the Materials Project"}], "energy_above_that_mixture_meV_per_atom": -10}, "measured": ["Measured: density 4.1 g/cm³ (single crystal)."], "notes_on_the_results": {"notes": ["Through its 6 I, Ca shares corners with 6 Ca (Ca–I–Ca 153 to 161°). That count leaves out Cs.", "The crystal lies 15 meV per atom above another structure of this formula, one from the Materials Project in space group Pnma too but with its atoms arranged differently. That structure has a formation energy of −1.859 eV per atom and 43.7 Å³ per atom, and is listed with 20 atoms in its primitive cell. On its own mesh of k-points, that structure's gap is 3.9 eV in r²SCAN+rVV10.", "No moments survive from a start with parallel spins.", "The band gap is indirect, from the zone-boundary point k = (0.5, 0, 0.5) to Γ. The least direct gap lies at Γ. Here k is in the reciprocal axes of the conventional cell.", "Its band edges weren't searched for again with spin–orbit coupling, so its gap with that may be too wide."], "on_the_method": {"known_error": "On compounds with a large volume per atom in our tests, it missed measured formation enthalpies by 0.06 eV per atom and volumes by 1.7% on average. Its competing phases and elements may have used any of our builds. Put on one zero, their energies agreed within 0.13 meV per atom in nine of ten, but about one magnetic run in fifty ended in another state."}}, "run_times": {"relaxation_and_ground_state": ["Our DFT code, r²SCAN+rVV10 single point (20 atoms, 18 k-points, spin-polarised): 16 s on 16 vCPUs (AMD EPYC).", "Our DFT code, r²SCAN+rVV10 single point (20 atoms, 8 k-points): 23 s on 4 vCPUs (AMD EPYC).", "Our DFT code, r²SCAN+rVV10 relaxation, 2 runs (20 atoms): 16 s (54 k-points, 2 steps) and 20 s (18 k-points, 6 steps) on 16 vCPUs (AMD EPYC).", "Our DFT code, r²SCAN+rVV10 single point with band energies, 2 runs (20 atoms, 18 k-points): 21 s (bands at 19 k-points) and 38 s (bands at 47 k-points) on 16 vCPUs (AMD EPYC).", "Our DFT code, r²SCAN+rVV10+SOC single point with band energies (20 atoms, 8 k-points, bands at 12 k-points): 24 s on 16 vCPUs (AMD EPYC).", "Together these used 38 vCPU-minutes."]}}